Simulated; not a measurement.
{"property": "capture of carriers at a defect's level", "host": "4H-SiC", "formula": "SiC", "space_group": "P6_3mc", "defect": "Si on a site of C next to an interstitial H", "symbol": "Si_C–H_i", "level": "(0/-1)", "lies_on": "the hexagonal site of C", "method": "Every value is calculated by DFT, and not measured, in our plane-wave PAW DFT code. Each is under its method's name: the screened hybrid HSE06; DD-r²SCAN, which is r²SCAN with a share of 1/ε∞ = 0.151 of unscreened exact exchange; the middle-range hybrid HISS; or plain r²SCAN, whose gap is too narrow. The cell has 160 sites, on r²SCAN's lattice, with a shifted 2×2×2 k-mesh and smooth cutoffs centred on 480 eV (HSE06 and HISS) and 510 eV (DD-r²SCAN and r²SCAN). Each charge's start came from a search of many sites, shapes and spins in r²SCAN and HSE06, on an earlier build. HSE06 relaxed those starts. To find two states that a downhill path joins, one charge's structure is then given the other charge and relaxed. Each method relaxed both states at those spins, and followed each along the line through the minima, with closed shells kept unpolarised. Lower electronic states were searched for at both minima's structures, and not at the other points. The points take a looser SCF tolerance than the default, which moved a test's energy by under 0.2 meV. Where the carrier leaves its orbital on the defect, the difference of the two curves is extended as a straight line. Levels have Kumagai and Oba's correction (Phys. Rev. B 89, 195205), and count from that method's own band edges. The ions beyond the cell are added, as a second vibration that a point charge displaces, to the relaxation energies, Huang–Rhys factors, light, barriers and cross-sections. Cross-sections follow Alkauskas, Yan and Van de Walle (Phys. Rev. B 90, 075202), on each method's anharmonic curves. All take HSE06's electron–phonon coupling with the bands within 26 meV of the edge, uncorrected for the cell's charge, and a point charge's Sommerfeld factor at HSE06's harmonic mean mass. That analysis is by our own code. There is no spin–orbit coupling, dispersion term, vibrational entropy or narrowing of the gap by vibrations.", "lab_check": {"result": "This kind missed most of the marks that were set before it was compared with measurements. Only its levels passed. The figures are HSE06's, mostly for Si, Ge and GaN, and no gate oxide or silicon nitride was checked.", "levels": "Passed in HSE06 and DD-r²SCAN, and missed in the other two. 55 of 57 were found, and missed by 0.13 eV on average (10% of the gap), and by up to 0.67. DD-r²SCAN's missed by 0.13, HISS's by 0.18 and r²SCAN's by 0.28. Differences within a host missed by 0.14 eV, which is 90% of their mean size, though those over 0.2 eV had the right sign in 93% of pairs. The only three in oxides (Ga₂O₃ and ZnO) were all about 0.4 eV too shallow (34 to 71% of their depth). HSE06's gaps of GaN and AlN are 8% too narrow, and the other hybrids' 5 to 16% too wide. Oxides' gaps may be further off.", "relaxation_energies": "Missed. 20 were too large by 0.17 eV on average (53% of the measured mean), as an offset and not a factor, and the other hybrids' were larger still. In GaN about 0.07 eV of that comes from how the measured ones are defined. Changes within a host were good to 28%, and those over 0.1 eV had the right sign in 96% of pairs. Ten phonon energies were 37% too low, largely as they leave out the ions beyond the cell.", "light": "Missed. All 16 energies were too low, by 0.45 eV on average (17%; DD-r²SCAN's missed by 12% and HISS's by 11%) and by up to 1.3 in ZnO, though changes over 0.2 eV within a host all had the right sign. Ten widths in GaN were within 11% on average, but their order was unreliable.", "cross_sections": "Missed badly. 30 of 44 got a value. The 16 that release under three times their relaxation energy were off by a median factor of 10, and by up to 10⁵. The other 14 were off by a median factor of about 6,000, and by up to 10¹⁰ or more, nearly all too low, as were all 7 at attractive centres.", "barriers": "Missed. The cross-sections' own had a value for only 11, which missed by 0.02 eV on average, or as much as their size. Of the 16 classical barriers on the curves, 8 were under 0.1 eV, and the rest were 0.12 to 2.3 eV. So a high barrier or a small cross-section here doesn't show that the real capture is slow."}, "known_error": "A random sample, of 69 levels of 25 defects, was repeated in HSE06 in a cell about twice as large, at one k-point. In gaps over 2 eV the levels moved by 0.3% of the gap on average, the relaxation energies by 1.5% of their mean and the barriers by 5% of theirs. In narrower gaps those were 1.3%, 7% and 27%, the last mostly in a few cases. Cross-sections typically moved under twofold, but at worst by over 10⁵ (in Ge). By the later, fuller set of those repeats, about one in nine distances between the minima, and one in seven Huang–Rhys factors, moved by 10% or more. Searching 26 crossings in all coordinates changed their barriers by about 20% of their mean, and lowered 5 by over 0.1 eV. In a small cell, VASP's HSE06 repeated 172 sums of the two relaxation energies to 0.3% of their mean in the wider gaps, and to 0.5% in the narrower. In one more it ended in another electronic state, and was 55% higher. A barrier that rests on an extended curve is rough. Searching 61 defects again, with three times the random moves, found a lower state at 7 of their 183 stable charges (4%).", "definitions": "Q is the mass-weighted distance along the straight line from the higher charge's minimum (x = 0) to the lower's (x = 1). A charge's relaxation energy is its energy at the other's structure above its own minimum. Its phonon energy is from the cell's curvature along Q about that minimum, and its Huang–Rhys factor counts the phonons in its relaxation. A barrier on the curves is the least classical energy at which the two states meet, with the carrier at its band's edge. Tunnelling or a crossing off the line can make a real activation energy far lower, and a repulsive centre's field adds to it. Marcus's is (released − λ)²/4λ, for the mean relaxation energy λ, where the two are within twofold. A capture is inverted if it releases more than the final charge's relaxation energy. Light's energies are vertical ones, between the level and that band's edge. They're given where they lie in the gap and both charges keep the carrier on the defect, and don't show that it glows. A width is at half height, for a Gaussian. It takes one vibration along the line for all those in the cell, and so is narrower than they would give wherever soft and stiff ones both take part. A cross-section is for direct capture by many phonons alone, into one final structure, and is the coefficient over √(3kT/m), with the density-of-states mass. It leaves out capture through excited or hydrogen-like states, other vibrations, Auger capture and light, so a real one can be far larger. The carrier is taken to be in its band, though many oxides trap holes by themselves. A host's atom between the sites, with an empty site beside it, has sometimes just swung aside by about 1 Å, with its bonds whole. A small v is a vacancy.", "notes_with_values_in_HSE06_unless_they_name_another_method": ["Some of these results are doubtful; see the notes after them."], "band_gap_eV": {"HSE06": 3.14, "DD-r²SCAN": 3.5, "HISS": 3.68, "r²SCAN": 2.61}, "level_above_valence_band_eV": {"HSE06": 1.79, "DD-r²SCAN": 1.93, "HISS": 2.07, "r²SCAN": 1.43}, "distance_between_the_minima_u½Å": {"HSE06": 1.18, "DD-r²SCAN": 1.22, "HISS": 1.25, "r²SCAN": 1.19}, "longest_move_of_an_atom_Å": {"HSE06": 0.46, "DD-r²SCAN": 0.48, "HISS": 0.49, "r²SCAN": 0.48}, "part_of_each_relaxation_energy_from_ions_beyond_the_cell_eV": 0.09, "states": [{"charge": 0, "net_spin_μB": 1, "structure_in_HSE06": "One H lies between the sites, with 2 Si at 1.66 to 1.84 Å. One Si lies on a 4-fold site of C, with 1 H at 1.66 Å and 4 Si at 2.15 to 2.19 Å. Those two atoms are 1.66 Å apart.", "relaxation_energy_eV": {"HSE06": 0.81, "DD-r²SCAN": 0.85, "HISS": 0.95, "r²SCAN": 0.75}, "phonon_energy_meV": {"HSE06": 80, "DD-r²SCAN": 81, "HISS": 83, "r²SCAN": 79}, "Huang_Rhys_factor": {"HSE06": 9.8, "DD-r²SCAN": 10.0, "HISS": 11.0, "r²SCAN": 9.1}}, {"charge": -1, "net_spin_μB": 0, "structure_in_HSE06": "One H lies between the sites, with 3 Si at 1.76 to 2.00 Å. One Si lies on a 4-fold site of C, with 1 H at 2.14 Å and 4 Si at 2.15 Å. Those two atoms are 2.14 Å apart.", "relaxation_energy_eV": {"HSE06": 0.79, "DD-r²SCAN": 0.85, "HISS": 0.91, "r²SCAN": 0.77}, "phonon_energy_meV": {"HSE06": 77, "DD-r²SCAN": 79, "HISS": 80, "r²SCAN": 78}, "Huang_Rhys_factor": {"HSE06": 9.8, "DD-r²SCAN": 10.0, "HISS": 11.0, "r²SCAN": 9.6}}], "electron_capture": {"reaction": "Si_C–H_i(0) + e⁻ → Si_C–H_i(-1)", "centre": "neutral", "energy_released_eV": {"HSE06": 1.35, "DD-r²SCAN": 1.57, "HISS": 1.61, "r²SCAN": 1.18}, "Marcus's_barrier_eV": {"HSE06": 0.1, "DD-r²SCAN": 0.15, "HISS": 0.12, "r²SCAN": 0.06}, "emitted_light_eV": {"HSE06": 0.56, "DD-r²SCAN": 0.72, "HISS": 0.7, "r²SCAN": 0.4}, "its_width_at_0_K_eV": {"DD-r²SCAN": 0.5, "HISS": 0.52}, "absorbed_light_that_frees_the_carrier_eV": {"HSE06": 2.16, "DD-r²SCAN": 2.42, "HISS": 2.56, "r²SCAN": 1.93}, "direct_multiphonon_cross_section_at_300_K_cm²": {"HSE06": 7.9e-16, "DD-r²SCAN": 2e-16, "HISS": 3.2e-16, "r²SCAN": 2.8e-15}, "its_range_among_the_hybrids_in_decades": 0.6, "in_HSE06": {"coupling_eV_per_u½Å": 0.081, "coupling_taken_at": "Si_C–H_i(-1)", "Sommerfeld_factor_at_300_K": 1.0, "coefficient_at_300_K_cm³_per_s": 1.6e-08, "cross_section_cm²": {"150 K": 1e-15, "450 K": 7.8e-16}, "its_activation_energy_near_300_K_eV": 0.0}}, "hole_capture": {"reaction": "Si_C–H_i(-1) + h⁺ → Si_C–H_i(0)", "centre": "attractive", "energy_released_eV": {"HSE06": 1.79, "DD-r²SCAN": 1.93, "HISS": 2.07, "r²SCAN": 1.43}, "Marcus's_barrier_eV": {"HSE06": 0.31, "DD-r²SCAN": 0.34, "HISS": 0.35, "r²SCAN": 0.15}, "emitted_light_eV": {"HSE06": 0.98, "DD-r²SCAN": 1.08, "HISS": 1.12, "r²SCAN": 0.68}, "its_width_at_0_K_eV": {"HSE06": 0.49, "DD-r²SCAN": 0.49, "HISS": 0.53, "r²SCAN": 0.45}, "absorbed_light_that_frees_the_carrier_eV": {"HSE06": 2.58, "DD-r²SCAN": 2.79, "HISS": 2.98, "r²SCAN": 2.2}, "doubts_on_the_cross_section": "An attractive centre often captures much faster through its hydrogen-like states.", "direct_multiphonon_cross_section_at_300_K_cm²": {"HSE06": 3.3e-17, "DD-r²SCAN": 7e-18, "HISS": 1e-17, "r²SCAN": 8e-16}, "its_range_among_the_hybrids_in_decades": 0.7, "in_HSE06": {"coupling_eV_per_u½Å": 0.037, "coupling_taken_at": "Si_C–H_i(0)", "Sommerfeld_factor_at_300_K": 13.0, "coefficient_at_300_K_cm³_per_s": 3e-10, "cross_section_cm²": {"150 K": 5.5e-17, "450 K": 3.3e-17}, "its_activation_energy_near_300_K_eV": -0.01}}, "agreement_between_methods": {"the_level_lies": {"in the gap's upper half": "HSE06, DD-r²SCAN, HISS and r²SCAN"}, "the_lower_barrier_on_the_curves_is": {"the electron's": "HSE06, DD-r²SCAN, HISS and r²SCAN"}, "the_electron's_capture_is": {"inverted": "HSE06, DD-r²SCAN, HISS and r²SCAN"}, "the_hole's_capture_is": {"inverted": "HSE06, DD-r²SCAN, HISS and r²SCAN"}, "range_of_λ_among_the_hybrids_as_percent_of_its_mean": 15}, "atoms_in_HSE06": {"orbital_that_takes_the_carrier": "By Löwdin's projections at x = 0.5 and one k-point, which can make like atoms differ, it has 27% on H1 (mostly s), 11% on Si7 (mostly p), 9% on Si1 (mostly p) and 7% on Si2 (mostly p), and 3% on the half of the atoms that is furthest from the defect.", "bonds_and_near_distances_that_change_most_Å_from_0_to_-1": ["H1–Si1 1.664 → 2.143", "Si6–H1 2.176 → 1.762", "Si5–H1 2.175 → 1.769", "Si6–C7 1.901 → 1.981", "Si5–C6 1.900 → 1.978", "Si7–Si1 2.189 → 2.149"], "columns": "atom | place at x = 0, in Å from the defect's middle | move to x = 1, in Å | moments at x = 0 and 1, in μB", "nearest_atoms": ["Si1 | -0.58 0.33 0.49 | -0.03 0.02 -0.01 | 0.15 0.00", "H1 | 0.58 -0.33 -0.49 | 0.33 -0.19 -0.25 | 0.14 0.00", "Si2 | -0.63 0.36 -1.69 | 0.01 0.00 0.02 | 0.11 0.00", "Si3 | -0.63 -1.69 1.23 | 0.01 0.02 -0.02 | 0.02 0.00", "Si4 | 1.15 1.39 1.23 | -0.01 -0.02 -0.02 | 0.02 0.00", "Si5 | 0.90 -2.29 -1.40 | 0.02 0.11 0.03 | 0.04 0.00", "Si6 | 2.43 0.36 -1.40 | -0.09 -0.07 0.03 | 0.04 0.00", "Si7 | -2.38 1.36 1.20 | 0.02 -0.01 0.02 | 0.11 0.00", "C1 | 0.94 -2.38 0.51 | 0.01 -0.01 0.02 | 0.02 0.00", "C2 | 2.54 0.38 0.51 | 0.01 -0.01 0.02 | 0.02 0.00", "C3 | 0.94 1.29 -2.12 | -0.01 0.01 -0.02 | 0.02 0.00", "C4 | -0.65 -1.46 -2.12 | -0.01 0.00 -0.02 | 0.01 0.00", "C5 | 2.45 -1.42 -2.03 | 0.06 -0.04 -0.05 | 0.01 0.00", "C6 | 0.91 -4.08 -2.04 | 0.00 0.03 0.01 | 0.01 0.00", "C7 | 3.99 1.25 -2.03 | -0.03 -0.02 0.01 | 0.01 0.00"]}, "curves_in_HSE06": {"columns": "x | Q in u½Å | the cell's energy in eV above its own minimum, of Si_C–H_i(0) | of Si_C–H_i(-1). Brackets mark a point that the curve leaves out, as one charge's electrons are changing their state there or before it, and a dash one that wasn't obtained.", "points": ["-1.08 | -1.28 | 2.680 | 4.256", "-0.87 | -1.04 | 1.469 | 2.962", "-0.64 | -0.76 | 0.659 | 2.013", "-0.40 | -0.48 | 0.217 | 1.370", "0.00 | 0.00 | 0.000 | 0.700", "0.25 | 0.30 | 0.058 | 0.417", "0.50 | 0.59 | 0.207 | 0.201", "0.75 | 0.89 | 0.430 | 0.056", "1.00 | 1.18 | 0.721 | 0.000", "1.41 | 1.67 | 1.369 | 0.196", "1.69 | 2.00 | 2.009 | 0.635", "1.99 | 2.36 | (2.900) | 1.422", "2.29 | 2.71 | – | 2.603"]}, "host_crystal": {"primitive_cell_Å": ["3.0779 0.0000 0.0000", "-1.5390 2.6655 0.0000", "0.0000 0.0000 10.0772"], "supercell_matrix": [[0, 4, 0], [2, -1, -1], [-5, -2, 0]], "nearest_image_Å": 12.3, "means_over_directions_in_r²SCAN": {"optical_permittivity": 6.64, "static_permittivity": 10.0, "mean_longitudinal_optical_phonon_meV": 121}, "masses_of_one_band_and_valley_in_HSE06": {"electron": {"density_of_states": 0.35, "harmonic_mean": 0.34}, "hole": {"density_of_states": 1.6, "harmonic_mean": 0.68}}}, "notes_on_the_results": {"notes_with_values_in_HSE06_unless_they_name_another_method": ["Si_C–H_i(0) is never the lowest charge (a negative U), by at least 0.26 eV: +1 and -1 are equal at 1.85 eV from the valence band's edge, though their lowest states and its own aren't all on one kind of site.", "This Si_C–H_i(-1) lies 0.20 eV above the lowest that was found at that charge, which lies on the quasi-cubic site of C. The level between the two charges' lowest states, which needs a change of site, is at 1.59 eV from the valence band's edge."]}, "run_times": ["HSE06 relaxation and search for lower electronic states in our DFT code, 4 runs (161 atoms): 23 to 28 s each on one H100.", "HSE06 in our DFT code: both charges' relaxations, the points of both curves, and the searches for lower electronic states (161 atoms): 202 s on one H100.", "HSE06 relaxation of the perfect supercell, and band edges in the primitive cell, in our DFT code (160 atoms): 14 s on one H200.", "HSE06 electron–phonon couplings with the band edges in our DFT code (161 atoms): 139 s on one H100.", "DD-r²SCAN in our DFT code: both charges' relaxations, the points of both curves, and the searches for lower electronic states (161 atoms): 279 s on one H100.", "DD-r²SCAN relaxation of the perfect supercell, and band edges in the primitive cell, in our DFT code (160 atoms): 15 s on one H200.", "HISS in our DFT code: both charges' relaxations, the points of both curves, and the searches for lower electronic states (161 atoms): 255 s on one H100.", "HISS relaxation of the perfect supercell, and band edges in the primitive cell, in our DFT code (160 atoms): 38 s on one H200.", "r²SCAN in our DFT code: both charges' relaxations, the points of both curves, and the searches for lower electronic states (161 atoms): 1,102 s on 32 vCPUs (AMD EPYC 9755).", "r²SCAN relaxation of the perfect supercell, and band edges in the primitive cell, in our DFT code (160 atoms): 17 s on 32 vCPUs (AMD EPYC)."]}